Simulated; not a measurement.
{"formula": "SrCa(O2)2", "space_group": "C2", "property": "phonon spectrum", "method": {"name": "harmonic phonons by finite displacements in r²SCAN", "program": "The DFT code for the forces and phonopy 4.13 for the interpolation, with our own scripts for the force constants and sums", "known_error": "In our tests of r²SCAN on insulators without moments, the highest optical frequency at Γ, without any longitudinal shift, was typically 1.3% from the measured one (91 crystals) and the entropy at 298 K 1.2% (62), with nine in ten within about 6 and 4%, but one soft polar mode was 30% too low."}, "notes": ["The force constants are from frozen waves at 12 distinct wavevectors, on a superlattice that is at least 13 Å across.", "The LO–TO splitting is from Born charges and ε∞ found by perturbation theory with r²SCAN.", "The optical frequencies at Γ are without the shift of the longitudinal modes.", "The sums over the modes are given whether or not the crystal survives to each temperature, and leave out anharmonicity and thermal expansion.", "An instability between the calculated wavevectors could be missed, as could a weak one to a uniform strain.", "The Debye temperature is that of a Debye spectrum with the same mean frequency, and can lie far from the usual one, which rests on the sound waves.", "The dispersion's lines are in the reciprocal axes of the conventional cell, and run from Γ up to the wave that doubles the primitive cell. A point with * is interpolated, which is least sure for the lowest branches, and can make a real mode imaginary. At ζ = 0 the longitudinal modes have their shift for that direction.", "Wavevectors q are in the reciprocal axes of the conventional cell.", "The remaining notes are on the crystal's structure and ground state.", "The gap in r²SCAN is typically 20 to 30% too narrow, by our tests."], "values": {"has_imaginary_modes": false, "highest_frequency_cm-1": 886, "optical_frequencies_at_gamma_cm-1": [132, 142, 222, 243, 248, 252, 263, 272, 302, 309, 339, 339, 355, 863, 885], "highest_longitudinal_frequency_at_gamma_cm-1": 886, "frequencies_at_zone_boundary_cm-1": {"q = (0, 0, 1/2)": [71, 72, 107, 109, 143, 180, 247, 248, 257, 258, 279, 296, 331, 342, 385, 426, 872, 877], "q = (1, 0, 0)": [94, 104, 141, 162, 197, 207, 218, 237, 266, 279, 294, 296, 299, 337, 338, 384, 865, 884], "q = (1, 0, 1/2)": [96, 132, 154, 180, 184, 207, 218, 247, 254, 257, 278, 284, 326, 327, 363, 373, 870, 878], "q = (1/2, 1/2, 0)": [98, 123, 159, 161, 206, 214, 232, 246, 256, 263, 274, 292, 311, 322, 345, 350, 874, 874], "q = (1/2, 1/2, 1/2)": [107, 125, 149, 166, 197, 208, 236, 237, 246, 262, 279, 294, 305, 322, 335, 375, 873, 874]}, "dispersion_cm-1": {"(ζ, 0, 0)": {"ζ = 0": [0, 0, 0, 132, 141, 222, 244, 248, 263, 266, 293, 302, 330, 339, 355, 459, 863, 886], "ζ = 1/4*": [40, 43, 84, 140, 141, 216, 235, 246, 261, 269, 284, 300, 330, 337, 356, 452, 863, 885], "ζ = 1/2*": [75, 85, 133, 144, 176, 204, 226, 238, 250, 270, 277, 298, 324, 335, 351, 432, 864, 885], "ζ = 3/4*": [92, 111, 138, 150, 199, 208, 218, 240, 260, 263, 285, 295, 312, 333, 342, 404, 865, 884], "ζ = 1": [94, 104, 141, 162, 197, 207, 218, 237, 266, 279, 294, 296, 299, 337, 338, 384, 865, 884]}, "(0, ζ, 0)": {"ζ = 0": [0, 0, 0, 132, 142, 222, 243, 252, 262, 272, 301, 309, 322, 339, 341, 447, 863, 886], "ζ = 1/4*": [64, 76, 114, 141, 179, 212, 238, 249, 249, 264, 278, 300, 318, 333, 336, 427, 865, 882], "ζ = 1/2*": [113, 130, 164, 176, 199, 209, 226, 234, 248, 255, 281, 297, 298, 322, 331, 383, 873, 875], "ζ = 3/4*": [112, 134, 140, 203, 203, 211, 220, 237, 255, 262, 272, 299, 300, 330, 332, 372, 868, 880], "ζ = 1": [94, 104, 141, 162, 197, 207, 218, 237, 266, 279, 294, 296, 299, 337, 338, 384, 865, 884]}, "(0, 0, ζ)": {"ζ = 0": [0, 0, 0, 132, 141, 243, 247, 248, 255, 263, 285, 302, 329, 339, 355, 435, 864, 886], "ζ = 1/8*": [23, 24, 40, 130, 139, 238, 245, 252, 255, 261, 281, 301, 329, 341, 360, 434, 864, 885], "ζ = 1/4*": [45, 45, 77, 123, 134, 221, 245, 253, 255, 258, 278, 299, 330, 342, 372, 431, 867, 882], "ζ = 3/8*": [63, 64, 104, 115, 133, 197, 245, 250, 257, 258, 278, 297, 331, 342, 381, 428, 870, 879], "ζ = 1/2": [71, 72, 107, 109, 143, 180, 247, 248, 257, 258, 279, 296, 331, 342, 385, 426, 872, 877]}}, "density_of_states": {"bin_width_cm-1": 50, "percent_of_modes": [0, 5, 12, 10, 19, 20, 16, 6, 1, 0, 0, 0, 0, 0, 0, 0, 0, 11]}, "mean_frequency_cm-1": 310, "mean_frequency_by_element_cm-1": {"Sr": 154, "Ca": 220, "O": 371}, "debye_temperature_of_the_mean_frequency_K": 595, "widest_gap_cm-1": 399, "branch_groups": [{"branches": 16, "range_cm-1": [0, 464], "kinetic_energy_percent": {"O": 63, "Ca": 19, "Sr": 19}}, {"branches": 2, "range_cm-1": [863, 886], "kinetic_energy_percent": {"O": 100}}], "zero_point_energy_meV_per_atom": 57.7, "vibrational_free_energy_meV_per_atom": {"50 K": 57, "100 K": 56, "200 K": 46, "298 K": 27, "600 K": -70, "1000 K": -254}, "vibrational_entropy_J_per_K_mol_atoms": {"50 K": 1.1, "100 K": 5.2, "200 K": 14.7, "298 K": 22.3, "600 K": 37.8, "1000 K": 50.0}, "isochoric_heat_capacity_J_per_K_mol_atoms": {"50 K": 2.9, "100 K": 9.6, "200 K": 17.4, "298 K": 20.4, "600 K": 23.4, "1000 K": 24.4}, "isochoric_specific_heat_at_298_K_J_per_g_K": 0.639, "mean_on_site_force_constant_N_per_m": {"Sr": 147, "Ca": 129, "O": 182}, "rms_displacement_along_one_axis_at_298_K_Å": {"Sr": 0.08, "Ca": 0.083, "O": 0.096}, "rms_displacement_along_one_axis_at_0_K_Å": {"Sr": 0.039, "Ca": 0.047, "O": 0.062}, "rms_displacement_by_axis_at_298_K_Å": {"Sr": {"a": 0.08, "b": 0.081, "c": 0.082}, "Ca": {"a": 0.088, "b": 0.083, "c": 0.084}, "O": {"a": 0.098, "b": 0.098, "c": 0.09}}}, "structure": {"cell": {"a": 7.008, "b": 3.729, "c": 7.229, "beta": 118.41}, "sites": [["Sr", "2a", 0, 0, 0], ["Ca", "2b", 0, 0.2978, 0.5], ["O", "4c", 0.2298, -0.0021, 0.8198], ["O", "4c", 0.2502, 0.7995, 0.6507]], "relaxed_in": "r²SCAN", "starting_structure": "a calculated one from the Open Quantum Materials Database"}, "ground_state": {"method": "r²SCAN", "program": "dft", "energy_above_hull_meV_per_atom": 18, "magnetic_order": "none"}, "notes_on_the_results": {"notes": ["The zone's boundary is listed only where a wave doubles the cell. The softest mode there has 63% of its kinetic energy on Sr, 27% on O and 10% on Ca, and moves the atoms mostly along a."]}, "run_times": {"this_property": ["r²SCAN single point, 105 runs: from 7 s (6 atoms, 120 k-points) to 42 s (18 atoms, 40 k-points) on 4 vCPUs, summing to 25 min.", "r²SCAN single point, 64 runs (36 atoms, 20 k-points): 11 to 21 s each on 16 vCPUs (AMD EPYC), summing to 15 min.", "r²SCAN DFPT permittivity and Born charges with their ground state (6 atoms, 120 k-points, further k-points of its own for the field's response): 9 s on 16 vCPUs (AMD EPYC).", "phonopy, phonon spectrum and thermal properties from given force constants (6 atoms): 3 s on 4 vCPUs (AMD EPYC).", "phonopy, phonon density of states from given force constants (6 atoms): 3 s on 4 vCPUs (AMD EPYC).", "phonopy, phonon dispersion from given force constants (6 atoms): 2 s on 4 vCPUs (AMD EPYC).", "Together these used 5.8 vCPU-hours."]}}